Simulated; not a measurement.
{"formula": "Cu5SnO4(BO3)2", "space_group": "P2_1/c", "property": "Mössbauer parameters", "of": {"nucleus": "119Sn"}, "method": {"name": "r²SCAN", "program": "dft", "known_error": "In our tests its isomer shifts missed 27 measured ones by 0.12 mm/s on average, and its splittings were typically a quarter off, and too large for tin(II)."}, "notes": ["The parameters are for atoms at rest. Velocities are for the γ ray of 23.87 keV. They are calculated without the U, on the structure and in the magnetic order that r²SCAN+U gave. The splitting has the sign of eQVzz, for the excited level's tabulated quadrupole moment Q of −132 mb (Stone, IAEA, INDC(NDS)-0833, 2021).", "The hyperfine field rests on the calculated magnetic order, leaves out its orbital and dipolar parts, and isn't given as a value. At Sb in Pd₂MnSb it was 15% too large (Phys. Rev. C 13, OSTI 7362589).", "The isomer shift is against CaSnO₃ or SnO₂, from the density at the nucleus by a straight line that is fitted to the measured shifts of 27 sites. How well it ranks similar crystals hasn't been tested.", "Spin–orbit coupling is left out, which can move the gradients at and beside Sn. In our tests it moved some heavy elements' by next to nothing, and Bi's in Bi₂Se₃ by over half.", "The gradients are those of the magnetic state, whose order, uneven filling of the orbitals or slight distortion can give a site a gradient or an asymmetry that the structure's symmetry forbids.", "The remaining notes are on the crystal's structure and ground state.", "In our tests on ten oxides and oxychlorides of divalent Cu, the gap in r²SCAN with a U missed measured ones by 0.4 eV on average, and was from 1.0 too narrow to 0.4 too wide.", "r²SCAN+U can choose the wrong magnetic order, or give one to a crystal that really has none."], "caution": "The crystal's structure or ground state is in some doubt; see the notes after the results.", "values": {"sites": {"Sn": {"isomer_shift_mm_per_s": 0.25, "quadrupole_splitting_mm_per_s": 1.04, "Vzz_1e21_V_per_m2": -11.8, "asymmetry": 0.6, "Vzz_axis": "towards a neighbouring O", "contact_hyperfine_field_T": null}}}, "structure": {"cell": {"a": 6.369, "b": 9.556, "c": 12.185, "beta": 93.67}, "sites": [["Cu", "2a", 0, 0, 0], ["Cu", "2b", 0.5, 0, 0], ["Cu", "4e", 0.0221, -0.0006, 0.2806], ["Cu", "4e", 0.2123, 0.7324, 0.6233], ["Cu", "4e", 0.2564, 0.5188, 1.0002], ["Cu", "4e", 0.4658, 0.5222, 0.2245], ["Sn", "4e", 0.2841, 0.2359, 0.8776], ["B", "4e", 0.1893, 0.7238, 0.3668], ["B", "4e", 0.309, 0.2462, 0.1299], ["O", "4e", 0.021, 0.1051, 0.8553], ["O", "4e", 0.0853, 0.1088, 0.4131], ["O", "4e", 0.1702, 0.6568, 0.2662], ["O", "4e", 0.186, 0.6513, 0.4647], ["O", "4e", 0.2188, 0.6336, 0.8667], ["O", "4e", 0.2861, 0.112, 0.6296], ["O", "4e", 0.318, 0.1722, 0.2271], ["O", "4e", 0.317, 0.1655, 0.037], ["O", "4e", 0.4402, 0.6374, 0.0937], ["O", "4e", 0.506, 0.5817, 0.6441]], "relaxed_in": "r²SCAN+U (U = 3 eV on Cu)", "starting_structure": "a calculated one from the Open Quantum Materials Database"}, "ground_state": {"method": "r²SCAN+U", "program": "dft", "energy_above_hull_meV_per_atom": 22, "magnetic_order": "ferrimagnetic", "kind_of_order_is_decided_in_this_method": false}, "notes_on_the_results": {"notes": ["At Sn the calculation gives a contact hyperfine field of −2.6 T, counted as positive along the crystal's net spin moment.", "By Löwdin's projections, Sn's valence shell holds 0.85 s and 1.49 p electrons, of which the p orbital along the axis of Vzz holds 0.51 electrons, and the two across it 0.49 each on average. These counts move charge from anions to cations, so they compare only between sites with like neighbours, and to about 0.03 electron. In our tests an imbalance of under 0.2 electron followed the gradient poorly. In a few test crystals an s electron was worth about +3.6 mm/s of shift, and a p electron −0.4.", "The remaining notes are on the crystal's structure and ground state.", "The magnetic order is undecided, since the lowest states are too close to rank with confidence.", "The electrons with a U may settle in several states, and this is the lowest that a search found in this cell."]}, "run_times": {"this_property": ["r²SCAN single point, 3 runs (72 atoms, spin-polarised): from 1.9 min (16 k-points) to 4.9 min (60 k-points) on 16 vCPUs (AMD EPYC), summing to 11 min.", "r²SCAN single point with electric field gradients (72 atoms, 60 k-points, spin-polarised): 3.6 min on 16 vCPUs (AMD EPYC).", "Together these used 3.8 vCPU-hours."]}}